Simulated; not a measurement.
{"formula": "MgSi", "space_group": "P2_1/m", "property": "orbital make-up of the electronic states", "method": {"name": "r²SCAN, with Löwdin's projections of the states", "program": "our DFT code", "known_error": "In our tests on 61 crystals, our DFT code and VASP agreed within 0.05 eV on a centre and 1 point on a share nine times in ten, but another choice of orbitals often changes a share by 10 to 60% of itself, and typically moves a centre by 0.1 eV, or by 0.3 for an early metal's d and 0.7 for a metal's p."}, "notes": ["Our DFT code projects the states on free atoms' orbitals, made orthogonal by Löwdin's method, and our own script averages over energy, so counts and shares are approximate.", "A shell's centre is the mean energy of the middle 80% of its filled states, over all its element's atoms, and its marks are the means around their 10% and 90% points. Its count includes its share of the bonds, so a formally empty shell has one too.", "Energies are from the Fermi level, and states are counted down to −17 eV. A shell may have gaps between its marks, so its centre is a mean and needn't be a level. Weight in a distant band can pull a mark far out, and the centre too.", "Densities of states are of both spins, and are converged to about 5%, except beside narrow peaks and in dips. Those at the Fermi level are averaged over about 0.1 eV, so beside a steep edge they take in its tail."], "caution": "Some of these results are doubtful; see the notes after them.", "values": {"filled_shells": {"Si 3p": {"electrons_per_atom": 3.6, "centre_eV": -3.47, "lower_mark_eV": -7.5, "upper_mark_eV": -1.0}}, "states_at_the_fermi_level_per_eV_per_atom": 0.19, "mean_states_per_eV_per_atom_in_ranges_from_the_fermi_level": {"−1.5 to 0 eV": 0.29, "−0.3 to 0 eV": 0.18, "0 to 0.3 eV": 0.19, "0 to 1.5 eV": 0.28}, "shares_at_the_fermi_level_percent": {"Si 3p": 59, "the rest": 41}, "states_at_the_fermi_level_per_eV_per_atom_of_its_element": {"Si 3p": 0.23}}, "structure": {"cell": {"a": 4.43, "b": 3.615, "c": 5.129, "beta": 111.95}, "sites": [["Mg", "2e", 0.1653, 0.25, 0.2813], ["Si", "2e", 0.3749, 0.25, 0.8468]], "relaxed_in": "r²SCAN", "starting_structure": "a calculated one from the Open Quantum Materials Database"}, "ground_state": {"method": "r²SCAN", "program": "our DFT code", "energy_above_hull_meV_per_atom": 133, "magnetic_order": "none"}, "notes_on_the_results": {"notes": ["Within 1.5 eV of the Fermi level the density of states, per eV and atom and averaged over about 0.1 eV, is highest (0.41) at the upper end of that range. Within 1.5 eV of the Fermi level it is lowest (0.17) at −0.10 eV.", "The rest of the states lies in shells that aren't named, such as most elements' outer s, or in no orbital, as between the atoms. At the Fermi level it is so large that the named shells are a poor description. Most metals' empty p shells aren't projected on, so their neighbours' counts and shares take in part of that weight.", "The remaining notes are on the crystal's structure and ground state.", "Another structure of this formula, one built by analogy with a form of SrSi, in space group Pnma, lies 17 meV per atom below the crystal."]}, "run_times": {"this_property": ["Our DFT code, r²SCAN single point with density of states (4 atoms, 720 k-points, 4,032-point k-mesh for the density of states): 11 s on 16 vCPUs (AMD EPYC)."]}}